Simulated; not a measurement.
{"step": "TiBr2* → TiBr* + Br*", "face": "C49-TiSi₂(021)", "about": "Part of a network of reactions for the thermal atomic layer deposition of TiSi2 on itself. The slab was cut from the crystal at rev-vdW-DF2's lattice (a = 3.537, b = 13.585, c = 3.572 Å), and is 8.6 Å thick, with its lowest 56% of atoms held and Si outermost. In rev-vdW-DF2 it had the lowest surface energy, by only 0.1%, of 34 endings of 9 low-index faces that aren't polar, each in its smallest cell, at chemical potentials midway between those of the film's equilibria with its two neighbouring solids. In rev-vdW-DF2's tests of this slab with Cl, CO and an adatom, a finer k-mesh than the energies' moved an energy of adsorption by up to 0.010 eV (0.7%), a wider cell (where the site was the same) by 0.01 eV (0.8%), and more held layers by 0.04 eV (3.3%), where the percentages are of those energies' mean size. By rev-vdW-DF2's static energies this ending would take up more Si even at the film's Si-poor limit, so a lone fragment here binds to a face that would probably be partly covered. The solid TiSi2 of a cycle's reactions is the usual form, against which this one's static energy is -0.015 eV an atom in rev-vdW-DF2. The film is taken to be this form of the crystal, though it may grow in another, or be amorphous.", "method": "Plane-wave PAW DFT in our DFT code. rev-vdW-DF2 made the structures and vibrations, from starts that learned potentials proposed, and r²SCAN+rVV10, optB88-vdW and RPBE are single points on those structures. optB88-vdW is close kin to rev-vdW-DF2, so their agreement shows little, and RPBE has no dispersion, so it binds large fragments too weakly. A star marks what is adsorbed. Each fragment is alone in its cell on a clean face, where a film that grows is crowded and rough. Energies are electronic, with no zero-point energy unless they say so. The slab is Ti30Si60, with its lowest 50 atoms held, in a cell of 1.36 nm² by 25 Å, with a dipole correction. Its k-mesh is 2×2 shifted for structures and 3×3 for energies, which are extrapolated from a Gaussian smearing of 0.2 eV. Each energy had a search for lower electronic states. rev-vdW-DF2's also tested for a magnet, and the other methods have spin only where it found one. Wavenumbers are with the slab held still, so by the reduced mass the stretch of a bond to one of its atoms is too low, by up to about half where that atom is much the lighter. Reactants and products are each at their lowest found, and apart, from runs that aren't among those timed here. Atoms count as bonded within 1.22 times the sum of their covalent radii plus 0.1 Å, and hollows of different stacking aren't told apart.", "search": "The learned potential PET-MAD began 18 scans and 40 guesses with the bonds half made, and refined the lowest, which it also tried at 24 other places. Another learned potential climbed from 32 copies of the lowest tops. DFT tried 4 of the lowest paths, and a lower one may exist. Moves between sites and conformers are taken to be faster than the step. One calculator jumped between all these structures, which is the likely cause of any warning on its trajectory's energy.", "known_errors": ["Against 15 barriers of small molecules on Ru, Rh, Ir and NiAl, derived from measurements (three are those of functionals that match molecular beams, one of them RPBE), the mean absolute error was 0.41 eV (46% of the mean size) in rev-vdW-DF2, 0.50 (55%) in r²SCAN+rVV10, 0.35 (39%) in optB88-vdW and 0.16 (18%) in RPBE. On average rev-vdW-DF2 put the 7 from the gas 0.56 eV (77%) too low, the 5 splittings on the surface 0.29 eV (31%) too low and the 3 recombinations 0.28 eV (22%) too high. In rev-vdW-DF2, 29 differences between them of over 0.2 eV (0.87 on average) were 58% off, and 86% had the right sign. So rev-vdW-DF2 missed our pass mark (0.2 eV and 25%, with differences under 50% off and 85% right in sign). RPBE met it. Trends between faces are barely tested. No measured case had a halogen, a precursor or a large ligand, or was on Mo or a silicide.", "In all 26 whole reactions that were checked against tabulated enthalpies (of metal halides, carbonyls and RuO₄), all four methods put the way from the gaseous precursor to the film too far uphill, by a mean 1.6 to 1.9 eV a molecule (47% to 57% of the mean size). Their spread doesn't show this error, and how it's shared among the steps is unknown.", "A random 162 steps were searched again on PET-MAD alone, about three times as hard and from another seed. In rev-vdW-DF2 its top was over 0.1 eV lower (about 14% of a typical barrier) in 24, and that much higher in 11. Only 10 of the lower ones were converged saddles that lead to the products, and those were at most 0.5 eV lower.", "As a test of the program alone, VASP made r²SCAN+rVV10 single points on the same structures for 1099 steps of smaller fragments without spin. Its barriers differed from our DFT code's by a mean 0.004 eV (0.6% of their mean size), and by at most 0.03."], "outcome": "The top is a saddle that was converged on DFT's forces, with a negative curvature along its mode. DFT relaxations from its two sides gave the structures before and after it. Those could stop at 0.05 eV/Å, so either may be a shelf and no true minimum.", "top_above_the_reactants_eV": {"rev-vdW-DF2": 0.28, "r²SCAN+rVV10": 0.19, "optB88-vdW": 0.25, "RPBE": 0.02, "range": "0.26 eV, 141% of their mean size (0.09 eV without RPBE)"}, "reaction_energy_eV": {"rev-vdW-DF2": -0.33, "r²SCAN+rVV10": -0.36, "optB88-vdW": -0.31, "RPBE": -0.35, "range": "0.05 eV, 15% of their mean size (0.05 eV without RPBE)", "signs": "agree"}, "rates": {"about": "By transition-state theory, at kT/h over the highest in free energy of the top and the two sides, with no tunnelling, diffusion or count of equivalent paths. Where two fragments meet, a constant is per site, and is to be multiplied by both coverages. The adsorbate's atoms vibrate harmonically on a rigid slab, with imaginary modes and those under 50 cm⁻¹ raised to that, which understates the entropy of what is loosely bound.", "°C": [200, 300, 400], "forward": {"rev-vdW-DF2_zero_point_change_to_the_top_eV": 0.0, "rev-vdW-DF2_prefactor_over_the_top_at_300_°C_per_s": "2.4e+12", "log10_rate_constant_per_s": {"rev-vdW-DF2": [9.4, 9.9, 10.3], "r²SCAN+rVV10": [10.4, 10.8, 11.0], "optB88-vdW": [9.8, 10.2, 10.5], "RPBE": [12.2, 12.2, 12.2], "range": [2.8, 2.3, 1.9], "range_without_RPBE": [1.0, 0.9, 0.7]}}, "backward": {"rev-vdW-DF2_zero_point_change_to_the_top_eV": -0.01, "rev-vdW-DF2_prefactor_over_the_top_at_300_°C_per_s": "3.7e+12", "log10_rate_constant_per_s": {"rev-vdW-DF2": [6.2, 7.3, 8.1], "r²SCAN+rVV10": [6.8, 7.9, 8.6], "optB88-vdW": [6.7, 7.7, 8.5], "RPBE": [8.7, 9.3, 9.8], "range": [2.5, 2.0, 1.7], "range_without_RPBE": [0.6, 0.6, 0.5]}}}, "in_rev-vdW-DF2": {"apart": {"TiBr2*": "Ti to 3 Si and 3 Ti; Br to 1 Ti", "TiBr*": "Ti to 4 Si and 2 Ti", "Br*": "Br to 1 Si and 1 Ti"}, "along_the_path": {"before": {"eV_against_the_top_on_the_structures_mesh": -0.15, "parting_Ti1–Br2_Å": 2.61, "bonded": "Ti to 4 Si and 2 Ti; Br to 1 Si"}, "top": {"eV_against_the_top_on_the_structures_mesh": 0.0, "parting_Ti1–Br2_Å": 3.42, "bonded": "Ti to 4 Si and 2 Ti; Br to 1 Si"}, "after": {"eV_against_the_top_on_the_structures_mesh": -0.05, "parting_Ti1–Br2_Å": 4.05, "bonded": "Ti to 4 Si and 2 Ti; Br to 1 Si"}}, "at_the_top": {"bonds_to_the_slab_Å": {"Ti1–Si(s)": [2.51, 2.51, 2.7, 2.88], "Ti1–Ti(s)": [2.92, 2.93], "Br2–Si(s)": [2.32]}, "own_bonds_Å": {"Ti1–Br3": 2.38}, "bader_charge_e": 0.11, "bader_charges_e": {"Ti1": 1.25, "Br2": -0.61, "Br3": -0.53}, "work_function_eV": {"clean": 4.95, "with_it": 5.37}, "d_band_centre_of_the_bonded_atoms_when_clean_eV": 1.01, "moment_of_the_cell_μB": 0.63, "largest_move_of_a_slab_atom_Å": 0.23, "wavenumbers_cm-1": "30i 28 37 49 106 165 178 220 331", "structure_Å": "Ti1 0.00 0.00 0.77; Br2 1.96 2.25 2.45; Br3 -0.59 -0.67 2.97; Si(s) -0.31 -0.36 -1.89; Ti(s) -0.48 2.20 -1.10; Ti(s) 2.25 -0.16 -1.10; Si(s) -2.26 0.24 -0.29; Si(s) 0.56 -2.20 -0.29; Si(s) 1.84 2.12 0.14"}}, "run_times": ["a search for a fragment's poses with the learned potential PET-MAD (93 atoms): 292 s on 16 vCPUs (Intel Xeon).", "a search for a step's saddles with the learned potential PET-MAD (93 atoms): 740 s on 16 vCPUs (Intel Xeon).", "rev-vdW-DF2 search for a saddle and its ends in our DFT code, with the learned potential PET-MAD choosing the steps, 2 runs (93 atoms): 354 to 792 s each on 16 vCPUs (AMD EPYC).", "rev-vdW-DF2 relaxation of a slab in our DFT code (90 atoms): 52 s on 16 vCPUs (Intel Xeon).", "rev-vdW-DF2 single point on a slab in our DFT code, with a search for lower electronic states, 3 runs (90 to 93 atoms): 31 to 323 s each on 16 vCPUs (AMD EPYC, Intel Xeon).", "r²SCAN+rVV10 single point on a slab in our DFT code, with a search for lower electronic states, 2 runs (90 to 93 atoms): 119 to 270 s each on 16 vCPUs (AMD EPYC).", "optB88-vdW single point on a slab in our DFT code, with a search for lower electronic states, 2 runs (90 to 93 atoms): 33 to 249 s each on 16 vCPUs (AMD EPYC, Intel Xeon).", "RPBE single point on a slab in our DFT code, with a search for lower electronic states, 2 runs (90 to 93 atoms): 44 to 550 s each on 16 vCPUs (AMD EPYC, Intel Xeon).", "searches for saddles and their ends with a learned potential, and not DFT (93 atoms): 17 s on one shared H100.", "rev-vdW-DF2 force constants of an adsorbate by finite differences in our DFT code (93 atoms): 231 s on 16 vCPUs (AMD EPYC)."]}